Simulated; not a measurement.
{"formula": "Y4CSe3", "space_group": "I4/mmm", "property": "orbital make-up of the electronic states", "method": {"name": "r²SCAN, with Löwdin's projections of the states", "program": "our DFT code", "known_error": "In our tests on 61 crystals, our DFT code and VASP agreed within 0.05 eV on a centre and 1 point on a share nine times in ten, but another choice of orbitals often changes a share by 10 to 60% of itself, and typically moves a centre by 0.1 eV, or by 0.3 for an early metal's d and 0.7 for a metal's p."}, "notes": ["Our DFT code projects the states on free atoms' orbitals, made orthogonal by Löwdin's method, and our own script averages over energy, so counts and shares are approximate.", "A shell's centre is the mean energy of the middle 80% of its filled states, over all its element's atoms, and its marks are the means around their 10% and 90% points. Its count includes its share of the bonds, so a formally empty shell has one too.", "Energies are from the Fermi level, and states are counted down to −17 eV. A shell may have gaps between its marks, so its centre is a mean and needn't be a level. Weight in a distant band can pull a mark far out, and the centre too.", "Densities of states are of both spins, and are converged to about 5%, except beside narrow peaks and in dips. Those at the Fermi level are averaged over about 0.1 eV, so beside a steep edge they take in its tail.", "The rest of the states lies in shells that aren't named, such as most elements' outer s, or in no orbital, as between the atoms. Most metals' empty p shells aren't projected on, so their neighbours' counts and shares take in part of that weight.", "The d shell of Y is wide enough to take in part of the neighbours' states, so its weight in the filled states and at the Fermi level can be too high.", "These states are calculated without spin–orbit coupling, which would split Se 4p."], "caution": "The crystal's structure or ground state is in some doubt; see the notes after the results.", "values": {"filled_shells": {"Y 4d": {"electrons_per_atom": 2.0, "centre_eV": null, "lower_mark_eV": null, "upper_mark_eV": -0.4}, "C 2p": {"electrons_per_atom": 3.4, "centre_eV": -2.22, "lower_mark_eV": -2.7, "upper_mark_eV": -1.8}, "Se 4p": {"electrons_per_atom": 4.6, "centre_eV": -5.07, "lower_mark_eV": -6.2, "upper_mark_eV": -4.0}}, "states_at_the_fermi_level_per_eV_per_atom": 0.34, "mean_states_per_eV_per_atom_in_ranges_from_the_fermi_level": {"−1.5 to 0 eV": 0.17, "−0.3 to 0 eV": 0.33, "0 to 0.3 eV": 0.37, "0 to 1.5 eV": 0.5}, "shares_at_the_fermi_level_percent": {"Y 4d": 86, "Se 4p": 6, "C 2p": 3, "the rest": 5}, "states_at_the_fermi_level_per_eV_per_atom_of_its_element": {"Y 4d": 0.59, "C 2p": 0.096, "Se 4p": 0.051}}, "structure": {"cell": {"a": 5.627, "c": 11.32}, "sites": [["Y", "4c", 0, 0.5, 0], ["Y", "4e", 0, 0, 0.2124], ["C", "2a", 0, 0, 0], ["Se", "2b", 0, 0, 0.5], ["Se", "4d", 0, 0.5, 0.25]], "relaxed_in": "r²SCAN", "starting_structure": "a calculated one, made by putting other elements into a structure from the Materials Project or the Crystallography Open Database and relaxing it with the learned potential PET-OMat"}, "ground_state": {"method": "r²SCAN", "program": "our DFT code", "energy_above_hull_meV_per_atom": 101, "magnetic_order": "none"}, "notes_on_the_results": {"notes": ["Part of Y 4d lies far down, among the s bands, which pull its lower mark down to −10.5 eV, and can pull its centre too, which comes out at −3.75 eV, so neither is given as a value.", "Within 1.5 eV of the Fermi level the density of states, per eV and atom and averaged over about 0.1 eV, is highest (0.71) at +1.30 eV. Within 1.5 eV of the Fermi level it is lowest (0.014) at −1.45 eV.", "The remaining notes are on the crystal's structure and ground state.", "Another structure of this formula, one from Alexandria in space group Cmmm, lies 89 meV per atom below the crystal."]}, "run_times": {"this_property": ["Our DFT code, r²SCAN single point with density of states (8 atoms, 7×7×7 k-mesh, 13×13×13 k-mesh for the density of states): 13 s on 16 vCPUs (AMD EPYC)."]}}